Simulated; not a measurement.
{"formula": "LaScO2Te", "space_group": "Cmcm", "property": "electric field gradients and quadrupole couplings", "method": {"name": "r²SCAN", "program": "dft", "known_error": "In our tests on 74 crystals, 83 quadrupole couplings of various elements lay typically 10% from the measured ones, and within 25% four times in five, though small ones can be far off."}, "notes": ["The gradients are for atoms at rest. Vzz is the tensor's principal value of largest size. A coupling is the size of eQVzz/h, for the isotope's tabulated quadrupole moment Q (Stone, IAEA, INDC(NDS)-0833, 2021).", "Spin–orbit coupling is left out, which can move the gradients at and beside Te. In our tests it moved some heavy elements' by next to nothing, and Bi's in Bi₂Se₃ by over half.", "The remaining notes are on the crystal's structure and ground state.", "The gap in r²SCAN is typically 20 to 30% too narrow, by our tests.", "With spin–orbit coupling a gap in r²SCAN is usually too narrow, so it needn't be nearer the real one than the gap without."], "structure": {"cell": {"a": 5.635, "b": 12.644, "c": 5.538}, "sites": [["La", "4c", 0, 0.1035, 0.25], ["Sc", "4c", 0, 0.4358, 0.25], ["O", "8e", 0.2677, 0, 0], ["Te", "4c", 0, 0.7507, 0.25]], "relaxed_in": "r²SCAN", "starting_structure": "a calculated one from the Alexandria database"}, "values": {"sites": {"La": {"Vzz_1e21_V_per_m2": 6.84, "asymmetry": 0.29, "isotope": "139La", "quadrupole_coupling_size_MHz": 34.1, "highest_NQR_line_MHz": 7.24}, "Sc": {"Vzz_1e21_V_per_m2": 7.26, "asymmetry": 0.15, "Vzz_axis": "along b", "isotope": "45Sc", "quadrupole_coupling_size_MHz": 38.6, "highest_NQR_line_MHz": 8.26}, "O": {"Vzz_1e21_V_per_m2": -0.23, "asymmetry": 0.72, "isotope": "17O", "quadrupole_coupling_size_MHz": 0.141, "highest_NQR_line_MHz": 0.039}, "Te": {"Vzz_1e21_V_per_m2": 2.56, "asymmetry": 0.05}}}, "ground_state": {"method": "r²SCAN", "program": "dft", "energy_above_hull_meV_per_atom": 86, "magnetic_order": "none"}, "run_times": {"this_property": ["r²SCAN single point with electric field gradients (10 atoms, 200 k-points): 13 s on 4 vCPUs (AMD EPYC)."]}}